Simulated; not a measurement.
{"formula": "Ca3IrIn3Sn2", "space_group": "P-62m", "property": "Mössbauer parameters", "of": {"nucleus": "119Sn"}, "method": {"name": "r²SCAN", "program": "dft", "known_error": "In our tests its isomer shifts missed 27 measured ones by 0.12 mm/s on average, and its splittings were typically a quarter off, and too large for tin(II)."}, "notes": ["The parameters are for atoms at rest. Velocities are for the γ ray of 23.87 keV. The splitting has the sign of eQVzz, for the excited level's tabulated quadrupole moment Q of −132 mb (Stone, IAEA, INDC(NDS)-0833, 2021).", "The isomer shift is against CaSnO₃ or SnO₂, from the density at the nucleus by a straight line that is fitted to the measured shifts of 27 sites. How well it ranks similar crystals hasn't been tested.", "Spin–orbit coupling is left out, which can move the gradients at and beside Ir, In and Sn. In our tests it moved some heavy elements' by next to nothing, and Bi's in Bi₂Se₃ by over half."], "values": {"sites": {"Sn": {"isomer_shift_mm_per_s": 1.99, "quadrupole_splitting_mm_per_s": 1.75, "Vzz_1e21_V_per_m2": -21.1, "asymmetry": 0, "Vzz_axis": "along c"}}}, "structure": {"cell": {"a": 7.605, "c": 4.499}, "sites": [["Ca", "3f", 0.3979, 0, 0], ["Ir", "1a", 0, 0, 0], ["In", "3g", 0.7676, 0, 0.5], ["Sn", "2d", "1/3", "2/3", 0.5]], "relaxed_in": "r²SCAN", "starting_structure": "a calculated one from the Alexandria database"}, "ground_state": {"method": "r²SCAN", "program": "dft", "energy_above_hull_meV_per_atom": 30, "magnetic_order": "none"}, "notes_on_the_results": {"notes": ["By Löwdin's projections, Sn's valence shell holds 1.34 s and 3.13 p electrons, of which the p orbital along the axis of Vzz holds 1.26 electrons, and the two across it 0.94 each on average. These counts move charge from anions to cations, so they compare only between sites with like neighbours, and to about 0.03 electron. In our tests such counts followed large changes of a gradient, but not always those of about 10%. In a few test crystals an s electron was worth about +3.6 mm/s of shift, and a p electron −0.4."]}, "run_times": {"this_property": ["r²SCAN single point with electric field gradients (9 atoms, 2,178 k-points): 20 s on 16 vCPUs (AMD EPYC).", "r²SCAN single point with electric field gradients (9 atoms, 1,134 k-points): 46 s on 4 vCPUs (AMD EPYC).", "r²SCAN single point (9 atoms, 539 k-points): 36 s on 4 vCPUs (AMD EPYC).", "Together these used 11 vCPU-minutes."]}}